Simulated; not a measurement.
{"formula": "AgInS2", "space_group": "I-42d", "property": "point defect", "of": {"defect": "Sr on Ag's site"}, "method": {"name": "r²SCAN supercell at one k-point, searched from several starting structures in PBEsol, corrected for its size, and set against HSE06's band edges, with the energies of the states that are stable or nearly so from a larger supercell of 96 atoms", "program": "VASP 6.6.1, with our DFT code for the band edges and the permittivity, and pydefect 0.10.1 for the correction", "known_error": "Twenty donors' levels were 0.15 eV from measured ones on average, but the seven deeper than 0.1 eV were 0.4 off and the worst 1.4; formation energies were 0.5 eV off for Schottky and Frenkel pairs, nearly all in halides, and a like calculation of neutral oxygen vacancies was 0.8 eV off; those tests had no larger supercell."}, "notes": ["Charges from +1 to −1 were calculated, in a supercell of 48 atoms whose images lie 10.9 Å apart. There, at one mean-value k-point, away from Γ, VASP relaxed nine defect structures with PBEsol, and then, with r²SCAN, the best at each charge that the defect held. A relaxation stops, often at its first step in the second functional, once it is predicted to gain under 4 meV more in the first or 8 meV in the second, and that gain is counted. One that runs out of steps may have up to 50 meV left. The size correction (after Kumagai and Oba) uses a static permittivity of 9.5 to 10.1 by axis.", "Only the nearest neighbours are listed, so longer bonds may be left out.", "The remaining notes are on the crystal's structure and ground state.", "r²SCAN puts Cu's and Ag's filled d levels too high, so such a compound's gap is typically 0.6 to 1.1 eV too narrow, and can close."], "caution": "Some of these results are doubtful; see the notes after them.", "structure": {"cell": {"a": 5.897, "c": 11.328}, "sites": [["Ag", "4a", 0, 0, 0], ["In", "4b", 0, 0, 0.5], ["S", "8d", 0.2618, 0.25, 0.125]], "relaxed_in": "r²SCAN", "starting_structure": "a measured one from the Crystallography Open Database"}, "values": {"host_band_gap_eV": 1.47, "stable_charges": [1, 0], "transition_levels": [{"charges": "+1/0", "above_valence_band_eV": 1.44, "below_conduction_band_eV": 0.02, "kind": "shallow donor"}], "formation_energy_with_fermi_level_at_valence_band_top_eV": {"+1": 0.03, "0": 1.47}, "formation_energy_with_fermi_level_in_mid_gap_eV": 0.76, "growth_for_these_energies": {"favours_the_defect": "most", "chemical_potentials_from_elements_at_0_K_eV": {"Sr": -4.44, "Ag": 0.0}, "in_equilibrium_with": ["elemental Ag", "solid SrIn₂S₄ from the Materials Project"]}}, "ground_state": {"method": "r²SCAN", "program": "our DFT code", "energy_above_hull_meV_per_atom": 0, "magnetic_order": "none"}, "notes_on_the_results": {"notes": ["Aligned by the mean electrostatic potential, HSE06's valence-band top lies 0.47 eV below r²SCAN's, and its conduction-band bottom 0.18 eV above r²SCAN's, whose gap is 0.81 eV with the supercell's settings. Unless it is said below, a deep level stays put while those edges move, so its depth changes by that edge's shift.", "With r²SCAN, VASP also relaxed the states that are stable or nearly so in a larger supercell, of 96 atoms whose images lie 13.7 Å apart, and corrected them likewise. That changed their energies by −0.03 eV at +1. The results include those changes, while the structures and any other state's energy are the first cell's. Counting from the valence-band top, the first cell alone gave (+1/0) shallow, about 0.022 eV from the conduction-band bottom by a hydrogen-like model.", "The level (+1/0) is shallow: no deeper state of its electron was found by a search that began in PBEsol, and a hydrogen-like model with a calculated band mass of 0.15 free-electron masses binds it by roughly 0.022 eV.", "At a charge of +1, it has 4 S at 2.81 Å, where Ag had 4 S at 2.56 Å.", "At a charge of −1 the extra electrons spread widely from each of the search's usual starting structures that settled in PBEsol, whose conduction band lies too low. So three distorted starting structures were relaxed again at a k-point where that band lies 0.55 eV higher. The lowest structure that kept those electrons localised was relaxed in r²SCAN at the usual k-point, and kept them there too.", "With the Fermi level at the valence-band top, the formation energy is 4.35 eV at a charge of −1. By these runs that charge is never stable, and in a larger cell the defect may not keep it."]}, "run_times": {"this_property": ["Our DFT code, r²SCAN single point (8 atoms, 75 k-points): 8 s on 4 vCPUs (Intel Xeon).", "Our DFT code, HSE06 single point with band energies (8 atoms, 75 k-points, bands at 2 k-points): 42 s on 16 vCPUs (AMD EPYC).", "Our DFT code, r²SCAN single point with band energies (8 atoms, 5×5×5 k-mesh, bands at 4 k-points): 10 s on 4 vCPUs (AMD EPYC).", "Our DFT code, r²SCAN DFPT Γ-point phonons, permittivity and Born charges with their ground state (8 atoms, 147 k-points, further k-points of its own for the field's response): 46 s on 16 vCPUs (Intel Xeon).", "pydefect, finite-size charge corrections, 10 runs: 1 to 3 s each on 4 vCPUs, summing to 17 s.", "Its runs, timed or not, include those on the perfect crystal, and any on an element, but not those behind its hull of competing phases."]}}